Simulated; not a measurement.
{"formula": "Co3Sn4", "space_group": "R-3m", "property": "magnetocrystalline anisotropy and orbital moments", "method": {"name": "r²SCAN with spin–orbit coupling, in the projected form, by second variation, summed by tetrahedra", "program": "dft", "known_error": "On 20 ferromagnetic metals in our tests, given their measured structures and orders, it had the measured easy direction for 16 and the anisotropy constant within a factor of two for 10, but another order can reverse its sign. r²SCAN has no unique form for spins that can tilt. On 60 random magnets with small cells, in the DFT code but with smearing, older PAW data and coarser k-meshes, the spin–orbit part in its multicollinear form, which we trust less, differed from the projected form's by a median of 21%, and had the other sign for 6. In the projected form, second variation came within 10% of self-consistent runs for 56 of the 58 of those that had both."}, "notes": ["The anisotropy is for 0 K, and includes the dipolar energy. We haven't tested the orbital moments against measurements.", "The remaining notes are on the crystal's structure and ground state.", "r²SCAN puts the magnetic metals Cr, Fe and Co too low in energy beside many of their compounds, so one that has been made can seem unstable, most of all where that element is among its competing phases. r²SCAN puts grey tin, the reference for Sn, about 0.1 eV per atom too far below white tin, the metal (against the real difference in Mehl et al., arXiv:2010.07168). So a metal's formation energy can be about 0.1 eV too high for each Sn atom, as our fit to measured intermetallics also finds, with a wide scatter. That changes its energy above the hull only where elemental Sn is a competing phase.", "r²SCAN can give a metal moments that are too large, or that the real one lacks, and can choose the wrong order."], "caution": "The crystal's structure or ground state is in some doubt; see the notes after the results.", "values": {"anisotropy_constant_MJ_per_m3": -1.64, "anisotropy_energy_meV_per_magnetic_atom": -0.44, "easy_plane_at_right_angles_to": "c", "direction_is_clear_of_the_k_point_error": true, "orbital_moments_μB": {"spins along c": {"Co1": 0.039, "Co2": 0.041, "Sn2": 0.0}, "spins along a": {"Co1": 0.086, "Co2": 0.083, "Sn2": -0.006}}}, "structure": {"cell": {"a": 4.158, "c": 25.814}, "sites": [["Co", "3a", 0, 0, 0], ["Co", "6c", 0, 0, 0.0916], ["Sn", "6c", 0, 0, 0.2006], ["Sn", "6c", 0, 0, 0.3801]], "relaxed_in": "r²SCAN", "starting_structure": "a calculated one from the Alexandria database"}, "ground_state": {"method": "r²SCAN", "program": "dft", "energy_above_hull_meV_per_atom": 91, "magnetic_order": "antiferromagnetic"}, "notes_on_the_results": {"notes": ["In the calculated order, spins are parallel out to 4.16 Å, and opposed in all of the Co2–Co2 pairs at 4.56 Å and in none at 4.73 Å. An element's sites are numbered as they come in the structure. The real crystal's pattern can be another.", "Spin–orbit coupling is added to the collinear state by second variation. In r²SCAN the spin moments within atomic spheres are Co1 ±1.39, Co2 ±1.08, Sn1 ±0.04, Sn2 ±0.04 μB.", "The spins lie in the plane at right angles to c. Along c they cost 0.44 meV per magnetic atom more, so K = −1.64 MJ/m³, to within about 0.03 from the k-points and how they are summed.", "In meV per magnetic atom, the energy along a less that along c is made of −0.44 from spin–orbit coupling in second variation with smearing, +0.00 from removing the smearing and +0.00 from the dipolar fields between the atoms (without a sample's shape). Half the change in each element's spin–orbit energy is Co −0.36, Sn −0.07. That splits what two elements cause together equally between them, and would add up to the first part if second order were exact.", "Orbital moments are means over a site's atoms, projected on orthogonalised (Löwdin) atomic orbitals, in second variation, and positive where parallel to the atom's spin.", "The dipolar part is summed over the spin density of the run without spin–orbit coupling. It leaves out each atom's field on itself, taking an atom to be all the points that lie nearest to it.", "In its projected form, r²SCAN sees the spin density only along the direction that is being tested, so a tilt of the spins away from that direction has no exchange field.", "The finest k-mesh has 1,568 points. The directions' energies are summed on it by tetrahedra, which have no smearing but converge more slowly with the k-mesh. The density, the spin and orbital moments and the elements' shares have a Gaussian smearing of 0.1 eV. The PAW data and the cutoff, of 561 eV, are the defaults of the DFT code.", "The remaining notes are on the crystal's structure and ground state.", "Another structure of this formula, one built by analogy with a form of Ni₃Sn₄, in space group C2/m, lies 20 meV per atom below the crystal."]}, "run_times": {"this_property": ["r²SCAN single point (14 atoms, 196 k-points, spin-polarised): 28 s on 4 vCPUs (Intel Xeon).", "NumPy and SciPy, dipolar sum over the spin density: 6 s on 4 vCPUs (Intel Xeon).", "r²SCAN single point with force-theorem magnetic anisotropy, continued from the converged state, 2 runs (14 atoms, 196 k-points, spin-polarised): 62 s and 3.1 min (1,568-point k-mesh for the non-self-consistent bands) on 4 vCPUs (Intel Xeon).", "Together these used 19 vCPU-minutes."]}}